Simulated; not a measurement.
{"formula": "Ti2VNi9", "space_group": "P4/mmm", "property": "magnetic ground state among collinear orders", "method": {"name": "r²SCAN", "program": "dft", "known_error": "On metals of V to Ni other than oxides and halides in our tests, it told rightly whether a magnet has a net moment or is an antiferromagnet in 82 of 96, made strong magnets' net moments 14% too large on average, and gave moments to 13 of 22 that have no magnetic order. Its competing phases and elements may have used any of our builds. Put on one zero, their energies agreed within 0.13 meV per atom in nine of ten, but about one magnetic run in fifty ended in another state."}, "notes": ["The moments are spins alone, and a site's is that within a sphere whose radius is about 0.4 of its atom's shortest bond.", "A label such as Ni1 counts that element's sites, in the structure's order.", "The polarisation is averaged over about 0.1 eV.", "Moments that are too large can reverse the polarisation's sign, as they do in iron.", "In our tests r²SCAN made most magnetic metals' net moments too large, a few by over half. A weak moment can be several times too large, and even a large one may not be real."], "caution": "Some of these results are doubtful; see the notes after them.", "structure": {"cell": {"a": 3.555, "c": 10.709}, "sites": [["Ti", "2g", 0, 0, 0.3322], ["V", "1a", 0, 0, 0], ["Ni", "1c", 0.5, 0.5, 0], ["Ni", "2e", 0, 0.5, 0.5], ["Ni", "2h", 0.5, 0.5, 0.3326], ["Ni", "4i", 0, 0.5, 0.1655]], "relaxed_in": "r²SCAN", "starting_structure": "a calculated one from the Alexandria database"}, "values": {"magnetic_order": "ferromagnetic", "kind_of_order_is_decided_in_this_method": false, "net_moment_μB_per_formula_unit": 1.26, "magnetisation_T": 0.11, "site_moments_μB": {"V": 1.1, "Ni1": -0.14, "Ni4": 0.05}, "spin_polarisation_at_fermi_level_percent": 83, "list_of_orders": [{"order": "parallel spins", "energy_meV_per_magnetic_atom": 0}, {"order": "spins opposed in all of the V–V pairs at 3.55 Å and none at 10.71 Å", "energy_meV_per_magnetic_atom": 3.1}, {"order": "spins opposed in none of the V–V pairs at 3.55 Å and all at 10.71 Å", "energy_meV_per_magnetic_atom": 3.5}, {"order": "spins opposed in all of the V–V pairs at 3.55 Å and all at 10.71 Å", "energy_meV_per_magnetic_atom": 5.4}]}, "ground_state": {"method": "r²SCAN", "program": "dft", "energy_above_hull_meV_per_atom": 40}, "notes_on_the_results": {"notes": ["By their coarse meshes of k-points, the list's energies can be several meV off.", "Another structure of this formula, one from the Materials Project in space group P-6m2, lies 21 meV per atom below the crystal.", "The magnetic order is undecided, since the lowest states are too close to rank with confidence. One of them has opposed spins and no net moment, and the values are for another.", "This is the lowest state found from nine collinear starts. The list's distances and energies, per V, are from rougher runs with fewer k-points, on the structure relaxed from parallel spins. With the full k-points, and relaxed only where that promised a gain, the best other state lies 2.7 meV per V higher. The list leaves out further states, from +31 up."]}}